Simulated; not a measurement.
{"formula": "InGaAs2", "space_group": "P-4m2", "property": "band gap's change with temperature", "method": {"name": "the non-adiabatic theory of Allen, Heine and Cardona, with r²SCAN's electrons and harmonic phonons from displaced atoms in a supercell, and a learned potential's thermal expansion", "program": "VASP 6.6.1, with our DFT code for the Born charges, the electronic permittivity and the expansion's effect on the gap; UPET 0.3.1 for the learned potentials; phonopy 4.13.0 to test the phonons; and our own scripts for the force constants, the longest polar waves, Fröhlich's estimate and the expansion", "known_error": "In our tests on tetrahedral group IV, III–V and II–VI semiconductors, 12 slopes near 300 K were typically 12% off measurement, mostly too gentle, and 15 zero-point shifts 40% off (most against the values in Miglio et al., arXiv:2011.12765), mostly too large in size, but other crystals may err far more: in LiH the method missed nearly all of the gap's measured fall from 0 to 300 K."}, "notes": ["Each shift, and each change of the cell, is from the static crystal, whose atoms are at rest. A band edge's shift is positive upward in energy. The edges' wave vectors are the ground state's, and a real or warm crystal may order its valleys otherwise. Excitons, spin–orbit coupling and the phonons' anharmonicity are left out.", "The thermal expansion is by the quasi-harmonic approximation to first order, in the learned potential PET-OMAD, on a structure that the potential relaxed and DFT didn't. Its strains are put on the cell that is given, and DFT gives their effect on the gap.", "Such potentials' expansions are typically 10 to 20% off measurement, and sometimes far more, and they often err on which axis expands more.", "The phonons were calculated in one supercell, of 64 atoms and with one wave vector for its electrons, and interpolated to a mesh of 28×28×20, with a correction for longer polar waves.", "The vibrations are calculated without rVV10, in the cell that was relaxed with it.", "Fröhlich's binding, αħω, is what the field of the polar phonons alone would give a carrier at its band edge, and is only for comparison. Its mass is the square of the mean of √m over directions and over the edge's bands, a polar phonon's energy from the edge.", "The gap at 300 K is the ground state's gap plus the shift, so it has that gap's error."], "caution": "Some of these results are doubtful; see the notes after them.", "structure": {"cell": {"a": 4.136, "c": 5.898}, "sites": [["In", "1a", 0, 0, 0], ["Ga", "1c", 0.5, 0.5, 0.5], ["As", "2g", 0, 0.5, 0.2702]], "relaxed_in": "r²SCAN+rVV10", "starting_structure": "a calculated one from the Materials Project"}, "values": {"slope_at_300_K_meV_per_K": -0.3, "zero_point_shift_meV": -47, "shift_at_300_K_meV": -108, "change_from_0_to_300_K_meV": -61, "band_gap_at_300_K_in_r²SCAN+rVV10_eV": 0.25, "by_vibrations_at_a_fixed_lattice": {"slope_at_300_K_meV_per_K": -0.16, "zero_point_shift_meV": -23, "shift_at_300_K_meV": -59}, "by_thermal_expansion": {"slope_at_300_K_meV_per_K": -0.13, "zero_point_shift_meV": -24, "shift_at_300_K_meV": -49}, "valence_edge_at_a_fixed_lattice": {"at": "Γ", "slope_at_300_K_meV_per_K": 0.12, "zero_point_shift_meV": 16, "shift_at_300_K_meV": 41}, "conduction_edge_at_a_fixed_lattice": {"at": "Γ", "slope_at_300_K_meV_per_K": -0.05, "zero_point_shift_meV": -7, "shift_at_300_K_meV": -18}, "frohlich_coupling": {"hole": 0.14, "electron": 0.047}, "frohlich_binding_meV": {"hole": 4, "electron": 1}, "frohlich_mass_m_e": {"hole": 0.25, "electron": 0.029}, "mean_electronic_permittivity": 12.6, "mean_static_permittivity": 15.1, "mean_polar_phonon_meV": 31, "mean_phonon_meV": 20, "rms_displacement_along_one_axis_pm": {"Ga": {"0 K": 4.4, "300 K": 9.8}, "As": {"0 K": 4.1, "300 K": 9.2}, "In": {"0 K": 4.0, "300 K": 10.2}}, "volume_change_in_a_learned_potential_percent": {"0 K": 0.38, "300 K": 0.73}, "axes_change_at_300_K_in_a_learned_potential_percent": {"a": 0.16, "c": 0.41}}, "measured": ["Measured on Ga0.5In0.5As (alloy, F-43m): band gap 0.81 eV.", "Measured on Ga0.5In0.5As (alloy): band gap 0.8 eV (polycrystal, 100 K, direct, n = 5e16 to 2.5e18 cm-3, photoconductivity).", "Measured on Ga0.5In0.5As (alloy, F-43m): band gap 0.75 eV."], "ground_state": {"method": "r²SCAN+rVV10", "program": "our DFT code", "energy_above_hull_meV_per_atom": 23, "band_gap_eV": 0.35, "magnetic_order": "none"}, "notes_on_the_results": {"notes": ["A second learned potential, PET-MAD, gives its own expansion, likewise of a structure that it relaxed, which moves the gap by −22 meV at 0 K and −43 meV at 300 K, with a slope of −0.119 meV/K.", "Halving that mesh moves the shifts at 0 and 300 K by 3 and 2 meV, and the slope by 0.00 meV/K.", "The gap is narrower than any on which the supercell's one wave vector has been tested, so that may screen the vibrations wrongly.", "In VASP's runs for the vibrations, the gap between the wave vectors of the ground state's edges is 0.36 eV before any shift.", "The remaining notes are on the crystal's structure and ground state.", "Another structure of this formula, one from Alexandria in space group I-42d, lies 15 meV per atom below the crystal.", "In r²SCAN+rVV10, a gap as narrow as this crystal's is often half the real one, or less."]}, "run_times": {"this_property": ["Our DFT code, r²SCAN single point (4 atoms, 392 k-points): 10 s on 4 vCPUs (AMD EPYC).", "Our DFT code, r²SCAN DFPT permittivity and Born charges with their ground state (4 atoms, 392 k-points, further k-points of its own for the field's response): 67 s on 4 vCPUs (AMD EPYC).", "The learned potential PET-OMAD, relaxation, and quasi-harmonic phonons in supercells (4-atom unit cell): 65 s on 4 vCPUs (AMD EPYC).", "Our DFT code, r²SCAN+rVV10 single point, 7 runs (4 atoms, 392 k-points): 10 to 11 s each on 4 vCPUs (AMD EPYC), summing to 74 s.", "Our DFT code, r²SCAN+rVV10 single point with band energies, 8 runs (4 atoms, 216 k-points): from 5 s (bands at 10 k-points) to 10 s (bands at 64 k-points) on 4 vCPUs (AMD EPYC), summing to 73 s.", "The learned potential PET-MAD, relaxation, and quasi-harmonic phonons in supercells (4-atom unit cell): 75 s on 4 vCPUs (Intel Xeon)."]}}